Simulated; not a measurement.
{"series": "Crystals of V with 4 ligands bound by 1 N", "what_changes": "the ligands, or the crystal's form", "about": "These values are gathered from the members' own records, and the series may have further members that aren't given here. A pair of members is compared in the methods that have both. The methods disagree on it if two put it in opposite orders, each by more than any stated margin, and it's otherwise too close to tell if one is within that margin. Signs are counted likewise. A percentage is null where the mean size is within the margin. Agreement between methods doesn't show that they're right.", "quantities": [{"quantity": "the static energy of sublimation, in kJ/mol", "methods_and_checks": ["Plane-wave PAW DFT in VASP 6.6.1, at 520 eV, without spin–orbit coupling. rev-vdW-DF2 relaxed the crystal, with its cell and in its starting symmetry unless a mode at Γ proved clearly unstable, and the free molecule. r²SCAN-D4, r²SCAN+rVV10 and, in all but the dearest crystals, PBE0-D4 are single points on those structures. The compound is taken to stay this crystal and to evaporate whole: melting, other crystal forms, the loss of a ligand and decomposition weren't calculated, so a value doesn't show that it can be sublimed. In a check against measurements, rev-vdW-DF2 met our marks for enthalpies and temperatures, but missed our mark for changes between like compounds. They're mostly halides, carbonyls, cyclopentadienyls and β-diketonates, with no amide or alkoxide. Some vibrations, single points and gases' shapes were redone after its first scores. On 69 measured crystals the enthalpy's mean error was 13% in rev-vdW-DF2, 13% in r²SCAN-D4, 19% in r²SCAN+rVV10 and 11% in PBE0-D4, with biases of +8%, +3%, +17% and +3%. Part of that is the measurements', as two of one compound differ by 13% on average, in the 39 that have several. In rev-vdW-DF2 the change between 92 like pairs was off by 14 kJ/mol (81% of its mean size), with the right sign in 40 of the 53 changes of 10 kJ/mol or more. On 29, the kelvins at which a measured pressure is reached were off by 8%, 12%, 8% and 12%, in that order of methods, and the pressures by a mean 1.0, 1.6, 1.0 and 1.7 powers of ten. For the 16 metal-organics, hypothetical packings included, log10 of the calculated pressure over the measured one averaged +1.2, +1.9, +0.1 and +2.4, and 9 M(acac)3's entropies of sublimation were 12 to 20% too high, which r²SCAN+rVV10's high enthalpies offset. Hypothetical packings were off by 24% in 25 enthalpies and 15% in 6 temperatures, in rev-vdW-DF2. The worst temperature, ZrBr4's, was off by -44%."], "members": [{"member": "V(NMe2)4 (NMe2 is C[N-]C) in P-1, COD 2012136", "rev-vdW-DF2": 87.3, "r²SCAN-D4": 81.4, "r²SCAN+rVV10": 93.5, "PBE0-D4": 73.7}, {"member": "V(C9H18N)4 (C9H18N is CC(C)(C)C(=[N-])C(C)(C)C) in Pnna, COD 4346715", "rev-vdW-DF2": 174.5, "r²SCAN-D4": 146.0, "r²SCAN+rVV10": 177.5, "PBE0-D4": 134.9}], "agreement": {"margin": 2.0, "all methods": {"on_each_member's_sign": {"agree": 2, "disagree": 0}, "on_each_pair's_order": {"agree": 1, "disagree": 0}}, "r²SCAN-D4 against rev-vdW-DF2": {"on_each_member's_sign": {"agree": 2, "disagree": 0}, "on_each_pair's_order": {"agree": 1, "disagree": 0}, "mean_difference": -17.2, "mean_absolute_difference_as_percent_of_the_mean_size": 13.1, "mean_absolute_difference_in_changes_between_members_as_percent_of_their_mean_size": 25.9}, "r²SCAN+rVV10 against rev-vdW-DF2": {"on_each_member's_sign": {"agree": 2, "disagree": 0}, "on_each_pair's_order": {"agree": 1, "disagree": 0}, "mean_difference": 4.6, "mean_absolute_difference_as_percent_of_the_mean_size": 3.5, "mean_absolute_difference_in_changes_between_members_as_percent_of_their_mean_size": 3.7}, "PBE0-D4 against rev-vdW-DF2": {"on_each_member's_sign": {"agree": 2, "disagree": 0}, "on_each_pair's_order": {"agree": 1, "disagree": 0}, "mean_difference": -26.6, "mean_absolute_difference_as_percent_of_the_mean_size": 20.3, "mean_absolute_difference_in_changes_between_members_as_percent_of_their_mean_size": 29.8}}}]}